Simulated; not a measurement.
{"property": "capture of carriers at a defect's level", "host": "monoclinic HfO₂", "formula": "HfO2", "space_group": "P2_1/c", "defect": "Ti on a site of Hf next to a vacancy of O", "symbol": "Ti_Hf–v_O", "level": "(+2/+1)", "lies_on": "site 2 of O's 2 kinds (3 Hf at a mean 2.08 Å in the crystal)", "series": ["Capture at the levels of Ti_Hf–v_O in monoclinic HfO₂", "Capture at the (+2/+1) level of Ti_Hf in monoclinic HfO₂, alone and with a neighbouring defect", "Capture at the (+2/+1) level of v_O in monoclinic HfO₂, alone and with a neighbouring defect"], "method": "Every value is calculated by DFT, and not measured, in our plane-wave PAW DFT code. Each is under its method's name: the screened hybrid HSE06; DD-r²SCAN, which is r²SCAN with a share of 1/ε∞ = 0.22 of unscreened exact exchange; the middle-range hybrid HISS; or plain r²SCAN, whose gap is too narrow. The cell has 144 sites, on r²SCAN's lattice, with one mean-value k-point and smooth cutoffs centred on 510 eV (HSE06 and HISS) and 540 eV (DD-r²SCAN and r²SCAN). Each charge's start came from a search of many sites, shapes and spins in r²SCAN and HSE06, on an earlier build. HSE06 relaxed those starts. To find two states that a downhill path joins, one charge's structure is then given the other charge and relaxed. Each method relaxed both states at those spins, and followed each along the line through the minima, with closed shells kept unpolarised. Lower electronic states were searched for at both minima's structures, and not at the other points. The points take a looser SCF tolerance than the default, which moved a test's energy by under 0.2 meV. Where the carrier leaves its orbital on the defect, the difference of the two curves is extended as a straight line. Levels have Kumagai and Oba's correction (Phys. Rev. B 89, 195205), and count from that method's own band edges. The ions beyond the cell are added, as a second vibration that a point charge displaces, to the relaxation energies, Huang–Rhys factors, light, barriers and cross-sections. Cross-sections follow Alkauskas, Yan and Van de Walle (Phys. Rev. B 90, 075202), on each method's anharmonic curves. All take HSE06's electron–phonon coupling with the bands within 26 meV of the edge, uncorrected for the cell's charge, and a point charge's Sommerfeld factor at HSE06's harmonic mean mass. That analysis is by our own code. There is no spin–orbit coupling, dispersion term, vibrational entropy or narrowing of the gap by vibrations.", "lab_check": {"result": "This kind missed most of the marks that were set before it was compared with measurements. Only its levels passed. The figures are HSE06's, mostly for Si, Ge and GaN, and no gate oxide or silicon nitride was checked.", "levels": "Passed in HSE06 and DD-r²SCAN, and missed in the other two. 55 of 57 were found, and missed by 0.13 eV on average (10% of the gap), and by up to 0.67. DD-r²SCAN's missed by 0.13, HISS's by 0.18 and r²SCAN's by 0.28. Differences within a host missed by 0.14 eV, which is 90% of their mean size, though those over 0.2 eV had the right sign in 93% of pairs. The only three in oxides (Ga₂O₃ and ZnO) were all about 0.4 eV too shallow (34 to 71% of their depth). HSE06's gaps of GaN and AlN are 8% too narrow, and the other hybrids' 5 to 16% too wide. Oxides' gaps may be further off.", "relaxation_energies": "Missed. 20 were too large by 0.17 eV on average (53% of the measured mean), as an offset and not a factor, and the other hybrids' were larger still. In GaN about 0.07 eV of that comes from how the measured ones are defined. Changes within a host were good to 28%, and those over 0.1 eV had the right sign in 96% of pairs. Ten phonon energies were 37% too low, largely as they leave out the ions beyond the cell.", "light": "Missed. All 16 energies were too low, by 0.45 eV on average (17%; DD-r²SCAN's missed by 12% and HISS's by 11%) and by up to 1.3 in ZnO, though changes over 0.2 eV within a host all had the right sign. Ten widths in GaN were within 11% on average, but their order was unreliable.", "cross_sections": "Missed badly. 30 of 44 got a value. The 16 that release under three times their relaxation energy were off by a median factor of 10, and by up to 10⁵. The other 14 were off by a median factor of about 6,000, and by up to 10¹⁰ or more, nearly all too low, as were all 7 at attractive centres.", "barriers": "Missed. The cross-sections' own had a value for only 11, which missed by 0.02 eV on average, or as much as their size. Of the 16 classical barriers on the curves, 8 were under 0.1 eV, and the rest were 0.12 to 2.3 eV. So a high barrier or a small cross-section here doesn't show that the real capture is slow."}, "known_error": "A random sample, of 69 levels of 25 defects, was repeated in HSE06 in a cell about twice as large, at one k-point. In gaps over 2 eV the levels moved by 0.3% of the gap on average, the relaxation energies by 1.5% of their mean and the barriers by 5% of theirs. In narrower gaps those were 1.3%, 7% and 27%, the last mostly in a few cases. Cross-sections typically moved under twofold, but at worst by over 10⁵ (in Ge). By the later, fuller set of those repeats, about one in nine distances between the minima, and one in seven Huang–Rhys factors, moved by 10% or more. Searching 26 crossings in all coordinates changed their barriers by about 20% of their mean, and lowered 5 by over 0.1 eV. In a small cell, VASP's HSE06 repeated 172 sums of the two relaxation energies to 0.3% of their mean in the wider gaps, and to 0.5% in the narrower. In one more it ended in another electronic state, and was 55% higher. A barrier that rests on an extended curve is rough. Searching 61 defects again, with three times the random moves, found a lower state at 7 of their 183 stable charges (4%).", "definitions": "Q is the mass-weighted distance along the straight line from the higher charge's minimum (x = 0) to the lower's (x = 1). A charge's relaxation energy is its energy at the other's structure above its own minimum. Its phonon energy is from the cell's curvature along Q about that minimum, and its Huang–Rhys factor counts the phonons in its relaxation. A barrier on the curves is the least classical energy at which the two states meet, with the carrier at its band's edge. Tunnelling or a crossing off the line can make a real activation energy far lower, and a repulsive centre's field adds to it. Marcus's is (released − λ)²/4λ, for the mean relaxation energy λ, where the two are within twofold. A capture is inverted if it releases more than the final charge's relaxation energy. Light's energies are vertical ones, between the level and that band's edge. They're given where they lie in the gap and both charges keep the carrier on the defect, and don't show that it glows. A width is at half height, for a Gaussian. It takes one vibration along the line for all those in the cell, and so is narrower than they would give wherever soft and stiff ones both take part. A cross-section is for direct capture by many phonons alone, into one final structure, and is the coefficient over √(3kT/m), with the density-of-states mass. It leaves out capture through excited or hydrogen-like states, other vibrations, Auger capture and light, so a real one can be far larger. The carrier is taken to be in its band, though many oxides trap holes by themselves. A host's atom between the sites, with an empty site beside it, has sometimes just swung aside by about 1 Å, with its bonds whole. A small v is a vacancy.", "notes_with_values_in_HSE06_unless_they_name_another_method": ["In this host HSE06 traps a hole with no defect, about 0.11 eV from its band's edge. So a defect binds one only by as much as its level is deeper than that."], "band_gap_eV": {"HSE06": 5.72, "DD-r²SCAN": 6.58, "HISS": 6.58, "r²SCAN": 4.59}, "level_above_valence_band_eV": {"HSE06": 3.09, "DD-r²SCAN": 3.4, "HISS": 3.28, "r²SCAN": 2.53}, "distance_between_the_minima_u½Å": {"HSE06": 1.75, "DD-r²SCAN": 1.77, "HISS": 1.74, "r²SCAN": 1.87}, "longest_move_of_an_atom_Å": {"HSE06": 0.12, "DD-r²SCAN": 0.12, "HISS": 0.12, "r²SCAN": 0.12}, "part_of_each_relaxation_energy_from_ions_beyond_the_cell_eV": 0.28, "states": [{"charge": 2, "net_spin_μB": 0, "structure_in_HSE06": "One Ti lies 0.31 Å from a 7-fold site of Hf, with 6 O at 1.88 to 2.25 Å. A 3-fold site of O is empty, 2.36 Å from the Ti.", "relaxation_energy_eV": {"HSE06": 1.04, "DD-r²SCAN": 1.08, "HISS": 1.16, "r²SCAN": 0.92}, "phonon_energy_meV": {"HSE06": 47, "DD-r²SCAN": 48, "HISS": 51, "r²SCAN": 40}, "Huang_Rhys_factor": {"HSE06": 20.0, "DD-r²SCAN": 20.0, "HISS": 21.0, "r²SCAN": 19.0}}, {"charge": 1, "net_spin_μB": 1, "structure_in_HSE06": "One Ti lies on a 7-fold site of Hf, with 6 O at 1.95 to 2.27 Å. A 3-fold site of O is empty, 2.28 Å from the Ti.", "relaxation_energy_eV": {"HSE06": 1.04, "DD-r²SCAN": 1.09, "HISS": 1.17, "r²SCAN": 0.91}, "phonon_energy_meV": {"HSE06": 45, "DD-r²SCAN": 46, "HISS": 48, "r²SCAN": 38}, "Huang_Rhys_factor": {"HSE06": 20.0, "DD-r²SCAN": 21.0, "HISS": 22.0, "r²SCAN": 20.0}}], "electron_capture": {"reaction": "Ti_Hf–v_O(+2) + e⁻ → Ti_Hf–v_O(+1)", "centre": "attractive", "energy_released_eV": {"HSE06": 2.63, "DD-r²SCAN": 3.18, "HISS": 3.29, "r²SCAN": 2.05}, "barrier_rests_on_an_extended_curve_in": "DD-r²SCAN, HISS and r²SCAN", "Marcus's_barrier_eV": {"HSE06": 0.61, "DD-r²SCAN": 1.01, "HISS": 0.98, "r²SCAN": 0.35}, "emitted_light_eV": {"HSE06": 1.59, "DD-r²SCAN": 2.09, "HISS": 2.12, "r²SCAN": 1.14}, "its_width_at_0_K_eV": {"HSE06": 0.57, "DD-r²SCAN": 0.58, "HISS": 0.61, "r²SCAN": 0.51}, "absorbed_light_that_frees_the_carrier_eV": {"HSE06": 3.67, "DD-r²SCAN": 4.26, "HISS": 4.45, "r²SCAN": 2.97}, "doubts_on_the_cross_section": "An attractive centre often captures much faster through its hydrogen-like states.", "direct_multiphonon_cross_section_at_300_K_cm²": {"HSE06": 1.2e-18, "DD-r²SCAN": 9.7e-22, "HISS": 3e-21, "r²SCAN": 1.6e-16}, "its_range_among_the_hybrids_in_decades": 3.1, "in_HSE06": {"coupling_eV_per_u½Å": 0.048, "coupling_taken_at": "Ti_Hf–v_O(+1)", "Sommerfeld_factor_at_300_K": 21.0, "coefficient_at_300_K_cm³_per_s": 1.1e-11, "cross_section_cm²": {"150 K": 5e-19, "450 K": 5.1e-18}, "its_activation_energy_near_300_K_eV": 0.07}}, "hole_capture": {"reaction": "Ti_Hf–v_O(+1) + h⁺ → Ti_Hf–v_O(+2)", "centre": "repulsive", "energy_released_eV": {"HSE06": 3.09, "DD-r²SCAN": 3.4, "HISS": 3.28, "r²SCAN": 2.53}, "Marcus's_barrier_eV": {"HSE06": 1.01, "DD-r²SCAN": 1.23, "HISS": 0.97, "r²SCAN": 0.72}, "emitted_light_eV": {"HSE06": 2.05, "DD-r²SCAN": 2.32, "HISS": 2.13, "r²SCAN": 1.61}, "its_width_at_0_K_eV": {"HSE06": 0.56, "DD-r²SCAN": 0.57, "HISS": 0.6, "r²SCAN": 0.51}, "absorbed_light_that_frees_the_carrier_eV": {"HSE06": 4.13, "DD-r²SCAN": 4.49, "HISS": 4.45, "r²SCAN": 3.44}, "direct_multiphonon_cross_section_at_300_K_cm²": {"HSE06": "under 1e-24", "DD-r²SCAN": "under 1e-24", "HISS": "under 1e-24", "r²SCAN": "under 1e-24"}, "in_HSE06": {"coupling_eV_per_u½Å": 0.0057, "coupling_taken_at": "Ti_Hf–v_O(+2)", "Sommerfeld_factor_at_300_K": 0.0014}}, "agreement_between_methods": {"the_level_lies": {"in the gap's upper half": "HSE06, DD-r²SCAN and r²SCAN", "in the gap's lower half": "HISS"}, "the_lower_barrier_on_the_curves_is": {"the electron's": "HSE06, DD-r²SCAN and r²SCAN", "neither, within 0.05 eV or both too high": "HISS"}, "the_electron's_capture_is": {"inverted": "HSE06, DD-r²SCAN, HISS and r²SCAN"}, "the_hole's_capture_is": {"inverted": "HSE06, DD-r²SCAN, HISS and r²SCAN"}, "range_of_λ_among_the_hybrids_as_percent_of_its_mean": 11}, "atoms_in_HSE06": {"orbital_that_takes_the_carrier": "By Löwdin's projections at x = 0.5 and one k-point, which can make like atoms differ, it has 82% on Ti1 (mostly d), and 1% on the half of the atoms that is furthest from the defect.", "bonds_and_near_distances_that_change_most_Å_from_+2_to_+1": ["O2–Ti1 1.893 → 2.019", "Hf4–O1 2.192 → 2.089", "Hf3–O3 2.342 → 2.249", "O3–Ti1 1.987 → 2.079", "Hf1–Ti1 4.414 → 4.323", "O5–Ti1 2.028 → 2.116", "O4–Ti1 2.016 → 2.099", "Hf2–Ti1 3.627 → 3.554"], "shortest_distances_between_a_vacancy's_neighbours_Å": ["Hf–Ti 3.63 → 3.55 (3.31 in the perfect crystal)", "Hf–Hf 3.77 → 3.76 (3.41 in the perfect crystal)", "Hf–Ti 4.41 → 4.32 (3.91 in the perfect crystal)"], "columns": "atom | place at x = 0, in Å from the defect's middle | move to x = 1, in Å | moments at x = 0 and 1, in μB | Bader charges likewise", "nearest_atoms": ["Ti1 | -0.98 0.63 -0.17 | 0.07 -0.04 0.01 | 0.00 0.84 | 2.39 2.06", "O1 | 0.38 1.74 -0.82 | 0.04 0.10 0.00 | 0.00 0.00 | -1.28 -1.34", "O2 | -2.30 1.57 0.80 | -0.03 0.01 0.07 | 0.00 0.02 | -1.32 -1.38", "O3 | -1.36 -0.87 -1.42 | -0.04 -0.08 -0.06 | 0.00 0.01 | -1.36 -1.40", "O4 | -0.01 0.99 1.56 | 0.03 0.06 0.10 | 0.00 0.01 | -1.34 -1.36", "O7 | -1.80 -1.05 1.08 | -0.02 -0.04 0.01 | 0.00 0.01 | -1.38 -1.40", "Hf1 | 2.28 -2.31 -0.64 | -0.01 0.01 0.00 | 0.00 0.01 | 2.74 2.74", "Hf2 | 1.72 0.12 2.19 | -0.01 0.01 -0.01 | 0.00 0.03 | 2.75 2.74", "O9 | 0.43 -3.10 -0.72 | 0.00 -0.01 0.00 | 0.00 0.00 | -1.37 -1.37", "O10 | 0.56 -1.45 2.74 | 0.01 -0.01 -0.01 | 0.00 0.00 | -1.37 -1.37", "Hf3 | -0.29 -2.53 -2.68 | -0.03 0.01 0.00 | 0.00 0.00 | 2.77 2.78", "Hf4 | 2.13 3.02 -0.52 | -0.01 0.00 -0.01 | 0.00 0.00 | 2.79 2.78"]}, "curves_in_HSE06": {"columns": "x | Q in u½Å | the cell's energy in eV above its own minimum, of Ti_Hf–v_O(+2) | of Ti_Hf–v_O(+1). Brackets mark a point that the curve leaves out, as one charge's electrons are changing their state there or before it, and a dash one that wasn't obtained.", "points": ["-1.71 | -3.00 | 2.615 | –", "-1.28 | -2.24 | 1.413 | (3.773)", "-0.85 | -1.50 | 0.611 | 2.622", "-0.43 | -0.75 | 0.147 | 1.549", "0.00 | 0.00 | 0.000 | 0.756", "0.25 | 0.44 | 0.050 | 0.422", "0.50 | 0.88 | 0.194 | 0.186", "0.75 | 1.31 | 0.431 | 0.046", "1.00 | 1.75 | 0.754 | 0.000", "1.43 | 2.51 | 1.517 | 0.137", "1.91 | 3.35 | 2.629 | 0.595", "2.40 | 4.21 | 4.058 | 1.396", "2.92 | 5.12 | 5.863 | 2.597"]}, "host_crystal": {"primitive_cell_Å": ["5.1136 0.0000 -0.0068", "0.0000 5.1816 0.0000", "-0.8647 0.0000 5.2237"], "supercell_matrix": [[-1, 2, -1], [1, 2, 1], [2, -1, -1]], "nearest_image_Å": 12.4, "means_over_directions_in_r²SCAN": {"optical_permittivity": 4.55, "static_permittivity": 17.6, "mean_longitudinal_optical_phonon_meV": 83}, "masses_of_one_band_and_valley_in_HSE06": {"electron": {"density_of_states": 1.6, "harmonic_mean": 1.3}, "hole": {"density_of_states": 3.1, "harmonic_mean": 2.7}}}, "run_times": ["HSE06 relaxation and search for lower electronic states in our DFT code, 3 runs (143 atoms): 29 to 53 s each on one H100.", "HSE06 in our DFT code: both charges' relaxations, the points of both curves, and the searches for lower electronic states (143 atoms): 289 s on one H100.", "HSE06 relaxation of the perfect supercell, and band edges in the primitive cell, in our DFT code (144 atoms): 19 s on one H200.", "HSE06 electron–phonon couplings with the band edges in our DFT code (143 atoms): 183 s on one H100.", "DD-r²SCAN in our DFT code: both charges' relaxations, the points of both curves, and the searches for lower electronic states (143 atoms): 327 s on one H100.", "DD-r²SCAN relaxation of the perfect supercell, and band edges in the primitive cell, in our DFT code (144 atoms): 17 s on one H200.", "HISS in our DFT code: both charges' relaxations, the points of both curves, and the searches for lower electronic states (143 atoms): 404 s on one H100.", "HISS relaxation of the perfect supercell, and band edges in the primitive cell, in our DFT code (144 atoms): 49 s on one H200.", "r²SCAN in our DFT code: both charges' relaxations, the points of both curves, and the searches for lower electronic states (143 atoms): 1,090 s on 32 vCPUs (AMD EPYC 9755).", "r²SCAN relaxation of the perfect supercell, and band edges in the primitive cell, in our DFT code (144 atoms): 20 s on 32 vCPUs (AMD EPYC)."]}